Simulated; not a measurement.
{"formula": "YRh2Ge2", "space_group": "P4/nmm", "property": "plasma frequency and Fermi velocity", "method": {"name": "r²SCAN", "program": "The DFT code and BoltzTraP2 26.3.1", "known_error": "In our tests on 28 metals, its plasma frequencies missed the measured ones by 13% in the median and were mostly too high, most of all in the magnets Fe and FeSn, at 1.7 and 2.6 times the measured."}, "notes": ["BoltzTraP2 interpolated the bands from 300 irreducible k-points. The sums over the Fermi surface are at 300 K, without spin–orbit coupling. The plasma frequency is Drude's, unscreened. All electrons are taken to have one mean free path λ, which isn't calculated. Correlations that make electrons heavier are left out."], "values": {"plasma_frequency_eV": 4.32, "rms_fermi_velocity_1e5_m_per_s": 4.82, "resistivity_times_mean_free_path_1e-16_ohm_m2": 13.7, "lowest_plasma_frequency_eV": 3.22, "highest_plasma_frequency_eV": 4.77, "resistivity_times_mean_free_path_along_best_axis_1e-16_ohm_m2": 11.5, "resistivity_times_mean_free_path_along_worst_axis_1e-16_ohm_m2": 21.9}, "structure": {"origin_choice": 2, "cell": {"a": 4.19, "c": 9.983}, "sites": [["Y", "2c", 0.25, 0.25, 0.2556], ["Rh", "2a", 0.75, 0.25, 0], ["Rh", "2c", 0.25, 0.25, 0.6285], ["Ge", "2b", 0.75, 0.25, 0.5], ["Ge", "2c", 0.25, 0.25, 0.8693]], "relaxed_in": "r²SCAN", "starting_structure": "a calculated one from the Alexandria database"}, "ground_state": {"method": "r²SCAN", "program": "dft", "energy_above_hull_meV_per_atom": 40, "magnetic_order": "none"}, "notes_on_the_results": {"notes": ["The plasma frequency is 4.77 eV in the ab plane and 3.22 along c, with a root mean square of 4.32. On their own k-mesh, these sums have 0.54 states per eV and atom at the Fermi level.", "The resistivity times λ is 11.5 × 10⁻¹⁶ Ω m² in the ab plane and 21.9 along c, with a harmonic mean of 13.7.", "The remaining notes are on the crystal's structure and ground state.", "The crystal lies 40 meV per atom above another structure of this formula, a measured one (COD 1538025) in space group I4/mmm."]}, "run_times": {"this_property": ["r²SCAN single point with band energies (10 atoms, 256 k-points, bands at 56 k-points): 17 s on 4 vCPUs (Intel Xeon).", "r²SCAN single point with band energies, 4 runs (10 atoms, 256 k-points): from 6 s (bands at 126 k-points) to 28 s (bands at 320 k-points) on 16 vCPUs, summing to 65 s.", "BoltzTraP2, band interpolation and Boltzmann transport, 3 runs (10 atoms, 7 bands): from 3 s (56 irreducible k-points) to 6 s (300 irreducible k-points) on 4 vCPUs (Intel Xeon), summing to 13 s.", "Together these used 19 vCPU-minutes."]}}